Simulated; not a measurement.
{"formula": "YPO4", "space_group": "I4_1/amd", "property": "the gap in a hybrid whose share of exact exchange follows the crystal's screening", "method": {"name": "a dielectric-dependent hybrid, starting from the crystal as relaxed in r²SCAN", "program": "dft", "run_in": "DD-r²SCANH with spin–orbit coupling", "in_general": "DD-r²SCANH is r²SCAN with a share 1/ε∞ of exact exchange at every range. Elements beyond Ni bring spin–orbit coupling, except beside some lanthanides. Zero-point motion, narrowing wide gaps by up to 1 eV, is omitted. Allowing for both, over 39 solids (Riemelmoser et al., 2026, Nat. Commun. 17, 8323) its mean error was 0.1 eV for gaps under 4.5 eV and 0.4 above. HSE06 rivals it only below 2 eV. The DFT code gives the permittivity and the levels, and our own scripts find the band edges among them.", "caveats": ["This hybrid has no fitted number, but its authors chose r²SCAN as its base by agreement with measured band gaps, and this crystal may have been among those compared."]}, "notes": ["The DFT code calculated the crystal as relaxed in r²SCAN, with no atom moved, in the dielectric-dependent hybrid DD-r²SCANH, which here is r²SCAN with 32.1% exact exchange at every range."], "structure": {"origin_choice": 2, "cell": {"a": 6.904, "c": 6.026}, "sites": [["Y", "4a", 0, 0.75, 0.125], ["P", "4b", 0, 0.25, 0.375], ["O", "16h", 0, 0.0754, 0.2157]], "relaxed_in": "r²SCAN", "starting_structure": "a measured one from the Crystallography Open Database"}, "values": {"band_gap_by_DD-r²SCANH_in_eV": 9.74, "excess_of_the_least_direct_gap_over_the_band_gap_by_DD-r²SCANH_in_eV": 0.16, "electronic_permittivity_by_r²SCAN": 3.12}, "notes_on_the_results": {"notes": ["That share is the inverse of the electronic permittivity, which by perturbation theory in r²SCAN is 3.12, the mean of the principal values 3.00, 3.00 and 3.36.", "Band gap in DD-r²SCANH, with spin–orbit coupling: 9.74 eV, indirect, from Γ to a point near k = (0.33, 0.33, 0). The least direct gap is 9.90 eV, at Γ. Without the coupling the band gap is the same. Here k is in the reciprocal axes of the conventional cell."]}, "run_times": {"this_calculation": ["r²SCAN DFPT permittivity and Born charges with their ground state (12 atoms, 4×4×4 k-mesh, further k-points of its own for the field's response): 10 s on 4 vCPUs (Intel Xeon).", "r²SCAN-based global hybrid single point with band energies (12 atoms, 32 k-points, bands at 3 k-points): 20 s on 16 vCPUs (Intel Xeon).", "r²SCAN+SOC single point with band energies (12 atoms, 45 k-points, with a search for the band edges over many further k-points): 7 s on 16 vCPUs (AMD EPYC).", "r²SCAN-based global hybrid+SOC single point with band energies (12 atoms, 32 k-points, bands at 2 k-points): 59 s on 16 vCPUs (AMD EPYC).", "Together these used 24 vCPU-minutes."]}}